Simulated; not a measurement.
{"formula": "BiSbTe", "space_group": "Pnma", "property": "band gap", "method": {"name": "HSE06, without phonons or spin–orbit coupling, but for the values that name the coupling", "program": "dft"}, "notes": ["The change that spin–orbit coupling makes to the gap is from HSE06 made self-consistent with it.", "In our tests on 16 gaps under 4 eV, HSE06 with the coupling was 0.2 eV narrower than measured on average, and it can be 1 eV narrower in an ionic crystal."], "caution": "Some of these results are doubtful; see the notes after them.", "values": {"band_gap_eV": 0.08, "gap_type": "direct", "valence_top_at": "Γ", "conduction_bottom_at": "Γ", "least_direct_gap_eV": 0.08, "band_gap_with_spin_orbit_eV": 0.0}, "structure": {"cell": {"a": 8.396, "b": 4.266, "c": 11.088}, "sites": [["Bi", "4c", 0.1492, 0.25, 0.2235], ["Sb", "4c", 0.1145, 0.25, 0.4924], ["Te", "4c", 0.085, 0.25, 0.8487]], "relaxed_in": "r²SCAN+rVV10", "starting_structure": "a calculated one from the Alexandria database"}, "ground_state": {"method": "r²SCAN+rVV10", "program": "dft", "energy_above_hull_meV_per_atom": 64, "band_gap_eV": 0.0, "band_gap_with_spin_orbit_eV": 0.0, "magnetic_order": "none"}, "notes_on_the_results": {"notes": ["With the coupling, any gap is under 0.05 eV.", "The remaining notes are on the crystal's structure and ground state.", "The ground state's bands, in r²SCAN+rVV10, touch or overlap only slightly, and that functional can close a real gap.", "Spin–orbit coupling takes the ground state's density of states at the Fermi level from 0.02 to 0.05 per eV per atom."], "on_the_method": {"known_error": "In our tests on 27 semiconductors to which it gave under 1 eV, HSE06 missed the measured gap by 0.2 eV on average."}}, "run_times": {"this_property": ["HSE06 single point with band energies, 4 runs (12 atoms, 48 k-points): from 89 s to 1.9 min (both of those: bands at 4 k-points) on 32 vCPUs, summing to 6.8 min.", "HSE06 single point with band energies, 10 runs (12 atoms): from 46 s (8 k-points, bands at 5 k-points) to 4.8 min (30 k-points, bands at 12 k-points) on 16 vCPUs, summing to 21 min.", "HSE06+SOC single point with band energies (12 atoms, 30 k-points, bands at 2 k-points): 3.5 min on 16 vCPUs (AMD EPYC).", "Together these used 10 vCPU-hours."]}}